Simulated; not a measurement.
{"material": "amorphous MgAl₂O₄", "defect": "F in place of O", "method": "These results are calculated by density functional theory, in the hybrid HSE06 unless a key names another functional. The film is modelled by 6 periodic cells, with no surface, which were chosen from 8 for a low energy and a wide gap. First the learned potential PET-MAD-S 1.6 quenched them from the melt at about 60 K/ps, with springs to keep hot anions from pairing. r²SCAN then aged each by keeping whichever of over 100 local disturbances lowered it, and r²SCAN+rVV10 relaxed it to zero stress. Plain r²SCAN then relaxed its atoms once more. Each site is a random O atom of a cell. The film only relaxes about the defect, and isn't melted or annealed with it, so an impurity that was there during growth may be bonded otherwise. Our plane-wave PAW DFT code relaxed each charge at fixed volume and spin, first in r²SCAN (500 eV) from distorted starts and from the neighbouring charges' structures, and then in HSE06 (450 eV) from the best of those, at the k-point (¼, ¼, ¼), with Γ too for the band edges. Spin–orbit coupling and zero-point motion are left out. Charged cells have Kumagai and Oba's correction, and vertical levels that of Gake et al., both in our own code, with the film's dielectric constants from perturbation theory in r²SCAN, at Γ in one to three of its cells.", "known_error": "In our tests, mostly on vacancies, H and main-group guests in oxides and nitrides, a site's thermodynamic level in HSE06 moved by 0.05 eV in VASP at the same structures (root mean square), by 0.2 in a cell four times as large, and by 0.2 with 60% more starts, which moved a mean of six sites by 0.1. Most hardly moved, and a few by 1 eV or more. Those starts moved HSE06's vertical levels by 0.4 eV, and formation energies in both HSE06 and r²SCAN by 0.2, apart from two sites in Si₃N₄. Where we compared them, HSE06's gaps of such cells lay from about 1.5 eV under measured ones (SiO₂ and AlN) to about 1 over (Nb₂O₅), so whether a level near an edge is in a real film's gap isn't settled.", "check_against_measurements": "In HSE06, eleven vertical levels in amorphous oxides were 0.9 eV from measured absorption, photoemission and detrapping energies (root mean square), which misses our bar of 0.6, though an absorption also has the attraction that these leave out. The error in a change was 1.2 eV, against 2.1 for predicting none. HSE06's thermodynamic levels in two silicate glasses failed against redox potentials in melts: under 80% of pairs were in order, and changes were worse than predicting none. A melt compensates each charge and these cells don't, and the errors follow the defect's charge, by about 1 eV for each unit.", "definitions": "A level is the Fermi level at which two relaxed charges are equal in energy, whatever barrier lies between them. A vertical level keeps the atoms of its first charge, and has no attraction between electron and hole. Each method's edges are its own highest filled and lowest empty levels of the same cell with nothing added. They can be tail states, and they and the film's own traps can lie on the miscoordinated atoms that a fast quench leaves. U is the level at which a charge gains an electron less that at which it loses one. It is given only at sites where every carrier is on or beside the defect, so its mean needn't be the difference of the mean levels. A carrier counts as spread if under about half of it lies in a sphere of 15 atoms' volume. So small a cell can't hold a shallow, hydrogen-like state. A state with no unpaired electron is spin-restricted. Each method has its own state of each charge, which is the lowest that it found, except that one with a spread carrier has to be 0.7 eV lower to count, and one with a carrier trapped elsewhere 0.5 eV. Charges that weren't tried can be lower, as the film itself can trap further carriers. A bond is any contact within 0.45 Å of the covalent radii's sum that no third atom bridges at over 80°. Formation energies have the Fermi level at the method's own valence edge, and exchange atoms with F₂ molecules and O₂ molecules. They leave out what the glass itself gained, where undoing the defect shows a gain. An atom's spin or share is that in its Voronoi cell.", "charges_tried": ["+1", "0", "−1"], "site": "6 of 6", "place_angstrom": [5.79, 2.13, 7.78], "bonds_of_the_O_that_was_there_in_r2scan": "Al at 1.80, Al at 1.82, Mg at 2.03 Å", "the_host_cells_atoms_by_number_of_bonds_in_r2scan": {"Al": {"4": 23, "5": 6, "6": 1}, "Mg": {"4": 3, "5": 10, "6": 2}, "O": {"2": 1, "3": 36, "4": 23}}, "structure_before_relaxing_made_from_the_r2scan_host": {"lattice_angstrom": [[10.777, 0.455, 0.009], [0.46, 10.719, 0.26], [0.009, 0.255, 10.437]], "positions_angstrom": {"Al1": [5.58, 5.84, 9.17], "Al2": [3.42, 5.68, 2.55], "Al3": [3.19, 7.6, 10.4], "Al4": [10.91, 7.43, 4.45], "Al5": [8.45, 6.9, 9.33], "Al6": [9.54, 1.16, 0.2], "Al7": [2.92, 4.73, 9.94], "Al8": [7.82, 10.44, 2.09], "Al9": [3.44, 0.63, 5.79], "Al10": [1.06, 5.34, 6.93], "Al11": [5.1, 0.59, 8.4], "Al12": [5.46, 10.96, 3.28], "Al13": [1.21, 2.28, 7.05], "Al14": [6.69, 5.85, 2.71], "Al15": [5.14, 2.85, 4.36], "Al16": [1.05, 9.65, 5.52], "Al17": [4.01, 3.77, 7.15], "Al18": [10.53, 1.83, 4.26], "Al19": [8.96, 7.82, 1.98], "Al20": [1.14, 8.8, 1.33], "Al21": [8.56, 9.92, 9.48], "Al22": [2.88, 5.2, 4.97], "Al23": [10.39, 8.37, 7.39], "Al24": [2.62, 1.91, 9.52], "Al25": [9.21, 4.4, 7.42], "Al26": [1.63, 0.43, 1.91], "Al27": [6.62, 8.29, 3.85], "Al28": [11.25, 3.87, 10.9], "Al29": [7.09, 1.99, 6.51], "Al30": [5.28, 3.91, 1.31], "Mg31": [6.42, 8.4, 0.44], "Mg32": [6.76, 9.64, 7.0], "Mg33": [8.61, 10.13, 4.85], "Mg34": [3.24, 8.6, 4.04], "Mg35": [9.54, 4.7, 3.35], "Mg36": [6.44, 4.97, 5.8], "Mg37": [7.59, 2.41, 3.0], "Mg38": [1.14, 10.15, 9.04], "Mg39": [9.51, 1.0, 7.07], "Mg40": [8.37, 6.99, 5.31], "Mg41": [8.75, 4.52, 0.59], "Mg42": [4.3, 10.02, 1.06], "Mg43": [0.45, 5.89, 0.9], "Mg44": [6.89, 3.56, 8.7], "Mg45": [2.75, 2.63, 2.42], "O46": [10.46, 10.87, 4.7], "O47": [2.54, 9.39, 2.22], "O48": [1.3, 1.29, 8.51], "O49": [1.77, 8.66, 10.11], "O50": [1.33, 8.23, 4.53], "O51": [3.48, 6.61, 4.06], "O52": [3.31, 3.4, 8.81], "O53": [2.79, 4.26, 3.44], "O54": [5.02, 10.57, 7.17], "O55": [6.17, 4.46, 10.26], "O56": [7.74, 4.51, 2.29], "O57": [11.22, 9.96, 7.28], "O58": [10.61, 4.61, 1.73], "O59": [6.79, 0.56, 3.42], "O60": [9.0, 8.45, 8.53], "O61": [0.23, 3.79, 7.29], "O62": [2.77, 5.04, 6.8], "O63": [7.05, 7.43, 2.1], "O64": [9.5, 6.68, 3.57], "O65": [8.37, 9.09, 3.19], "O66": [1.2, 4.74, 10.0], "O67": [4.53, 8.32, 0.25], "O68": [2.71, 10.2, 5.5], "O69": [9.26, 2.89, 3.88], "O70": [8.2, 11.1, 6.63], "O71": [6.72, 2.97, 5.14], "O72": [2.91, 2.23, 6.52], "O73": [7.25, 8.64, 5.49], "O74": [3.59, 3.76, 0.94], "O75": [3.87, 0.73, 9.61], "O76": [3.85, 6.18, 9.47], "O77": [6.9, 10.19, 9.01], "O78": [8.41, 9.19, 0.7], "O79": [9.37, 0.44, 9.09], "O80": [1.0, 5.57, 5.15], "O81": [8.39, 5.31, 6.21], "O82": [0.62, 10.52, 1.11], "O83": [8.37, 2.8, 7.48], "O84": [9.88, 8.12, 5.76], "O85": [5.13, 9.24, 3.8], "O86": [0.14, 1.45, 6.0], "O87": [4.4, 1.28, 4.47], "O88": [6.14, 10.24, 1.61], "O89": [1.12, 1.51, 3.17], "O90": [9.79, 3.11, 10.33], "O91": [4.51, 4.16, 5.38], "O92": [5.55, 2.85, 2.65], "O93": [8.17, 1.18, 1.26], "O94": [6.62, 6.41, 4.37], "O95": [2.45, 6.37, 1.26], "O96": [9.14, 6.56, 0.51], "O97": [6.7, 7.16, 9.39], "O98": [1.72, 1.91, 0.62], "O99": [0.48, 6.57, 7.94], "O100": [3.46, 0.77, 2.1], "O101": [5.12, 5.5, 2.06], "O102": [8.58, 5.16, 8.91], "O103": [5.59, 4.83, 7.69], "O104": [10.78, 8.09, 1.86], "F105": [5.79, 2.13, 7.78]}}, "gap_in_hse06_ev": 5.0, "gap_in_r2scan_ev": 3.91, "levels": [{"charges": "+1/0", "above_valence_edge_in_hse06_ev": 5.13, "below_conduction_edge_in_hse06_ev": -0.12, "above_valence_edge_in_r2scan_ev": 4.2, "notes_on_hse06": ["Here it lies above the conduction edge, so charge 0 is at best metastable.", "Here the spin changes on the atoms beside the F, and hardly on the F itself."]}, {"charges": "0/−1", "above_valence_edge_in_hse06_ev": 4.46, "below_conduction_edge_in_hse06_ev": 0.54, "above_valence_edge_in_r2scan_ev": 3.56, "notes_on_hse06": ["Here the spin changes on the atoms beside the F, and hardly on the F itself."]}, {"charges": "+1/−1", "above_valence_edge_in_hse06_ev": 4.79, "below_conduction_edge_in_hse06_ev": 0.21, "above_valence_edge_in_r2scan_ev": 3.88}], "vertical_levels": [{"from_charge": "0", "to_charge": "+1", "above_valence_edge_in_hse06_ev": 3.21, "below_conduction_edge_in_hse06_ev": 1.79}], "u_by_charge_in_hse06_ev": {"0": -0.67}, "states_in_hse06": [{"charge": "+1", "unpaired_electrons": 0, "lowest_of_the_charges_tried_at_fermi_levels": "below 4.79 eV", "formation_energy_in_hse06_ev": -3.71, "formation_energy_in_r2scan_ev": -2.8, "correction_included_in_hse06_ev": 0.15, "bonds_of_the_added_F": "Al at 1.74, Mg at 1.89 Å", "unpaired_electrons_tried_in_either_method": [0], "starts": {"HSE06": 1, "r²SCAN": 9}, "largest_force_ev_per_angstrom": 0.039, "relaxed_positions_of_atoms_that_moved_over_0.15_angstrom": {"Al4": [10.93, 7.53, 4.26], "Al9": [3.47, 0.78, 5.8], "Al10": [1.0, 5.38, 6.73], "Al11": [5.11, 0.5, 8.62], "Al17": [3.86, 3.93, 7.1], "Al25": [9.28, 4.53, 7.4], "Al29": [8.03, 2.35, 5.64], "Mg32": [6.86, 10.11, 6.8], "Mg33": [8.82, 10.04, 4.83], "Mg37": [7.5, 2.4, 2.81], "Mg39": [9.56, 1.01, 7.24], "Mg44": [7.03, 3.57, 8.63], "O46": [10.65, 10.79, 4.55], "O50": [1.46, 8.19, 4.7], "O54": [5.15, 10.97, 7.21], "O62": [2.72, 5.22, 6.71], "O69": [9.1, 2.75, 4.2], "O70": [8.44, 11.35, 6.36], "O71": [6.66, 3.18, 5.05], "O72": [2.85, 2.36, 6.46], "O75": [3.72, 0.63, 9.63], "O80": [0.95, 5.58, 4.96], "O83": [8.49, 2.92, 7.31], "O84": [9.88, 8.26, 5.64], "O99": [0.29, 6.48, 7.79], "O104": [10.85, 8.06, 2.17], "F105": [5.94, 2.03, 8.72]}}, {"charge": "0", "unpaired_electrons": 1, "carriers": "on or beside the defect", "formation_energy_in_hse06_ev": 1.42, "formation_energy_in_r2scan_ev": 1.4, "bonds_of_the_added_F": "Al at 1.87, Al at 2.05, Mg at 2.07 Å", "atoms_with_most_spin": [{"atom": "Mg44", "spin": 0.33, "from_the_added_atom_angstrom": 2.1, "bonds": "O at 2.05, F at 2.07, O at 2.15, O at 2.16 Å"}, {"atom": "Al11", "spin": 0.12, "from_the_added_atom_angstrom": 1.9, "bonds": "O at 1.74, O at 1.76, O at 1.76, F at 1.87 Å"}], "other_minima": [{"uncorrected_energy_over_this_in_hse06_ev": 0.27, "unpaired_electrons": 1}], "unpaired_electrons_tried_in_either_method": [1], "starts": {"HSE06": 3, "r²SCAN": 16}, "largest_force_ev_per_angstrom": 0.029, "relaxed_positions_of_atoms_that_moved_over_0.15_angstrom": {"Al29": [8.04, 2.38, 5.62], "Mg31": [6.38, 8.29, 0.54], "Mg32": [6.81, 10.1, 6.71], "Mg33": [8.76, 10.1, 4.77], "Mg37": [7.5, 2.39, 2.83], "Mg39": [9.5, 1.0, 7.23], "Mg44": [6.8, 3.29, 8.66], "O46": [10.61, 10.79, 4.56], "O50": [1.4, 8.14, 4.65], "O69": [9.12, 2.75, 4.19], "O70": [8.42, 11.37, 6.3], "O71": [6.7, 3.18, 4.95], "O77": [6.99, 10.33, 8.74], "O83": [8.44, 2.9, 7.31], "O102": [8.68, 5.28, 8.92], "F105": [5.3, 2.3, 7.65]}}, {"charge": "−1", "unpaired_electrons": 0, "carriers": "on or beside the defect", "lowest_of_the_charges_tried_at_fermi_levels": "above 4.79 eV", "formation_energy_in_hse06_ev": 5.88, "formation_energy_in_r2scan_ev": 4.96, "correction_included_in_hse06_ev": 0.26, "bonds_of_the_added_F": "Al at 1.79, Mg at 2.07 Å", "shortest_new_or_shortened_unbridged_contacts_between_the_films_cations": ["Al11–Mg44 at 2.75 Å"], "unpaired_electrons_tried_in_either_method": [0, 2], "starts": {"HSE06": 4, "r²SCAN": 32}, "largest_force_ev_per_angstrom": 0.028, "relaxed_positions_of_atoms_that_moved_over_0.15_angstrom": {"Al4": [10.93, 7.53, 4.29], "Al10": [1.02, 5.35, 6.74], "Al11": [5.22, 0.61, 8.72], "Al17": [3.94, 3.77, 7.0], "Al29": [8.01, 2.36, 5.62], "Mg32": [6.8, 10.05, 6.87], "Mg33": [8.79, 10.04, 4.86], "Mg37": [7.49, 2.42, 2.83], "Mg39": [9.5, 1.04, 7.26], "Mg43": [0.46, 5.81, 1.04], "Mg44": [6.45, 3.06, 8.57], "O46": [10.63, 10.78, 4.55], "O50": [1.45, 8.19, 4.72], "O54": [5.06, 10.8, 7.32], "O69": [9.13, 2.75, 4.18], "O70": [8.4, 11.35, 6.35], "O71": [6.76, 3.25, 4.85], "O72": [2.76, 2.31, 6.37], "O75": [3.66, 0.53, 9.64], "O77": [6.92, 9.98, 8.96], "O80": [0.95, 5.58, 4.97], "O83": [8.44, 2.9, 7.28], "O91": [4.47, 4.27, 5.23], "O97": [6.8, 7.09, 9.49], "O99": [0.53, 6.58, 7.78], "O102": [8.83, 5.29, 8.97], "O104": [10.86, 8.07, 2.2], "F105": [5.28, 2.58, 6.93]}}]}